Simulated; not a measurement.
{"material": "R-3m Bi(0001) on P6₃/mmc ZrNi₃(0001)", "family": "joints between two conductors", "design": {"substrate": "ZrNi3", "film": "Bi", "fit": 1}, "method": "One abrupt interface between two stoichiometric slabs in vacuum, at 0 K, with the film strained to the substrate. Each crystal was relaxed beforehand in r²SCAN+rVV10 in VASP. The learned potential PET-MAD ranked its faces and endings, and with D3 chose the arrangement, and but for a ferromagnet set the film's thinning and inner displacements and each slab's far face, which DFT holds as they are. r²SCAN+rVV10 in our DFT code (PAW, 480 eV, dipole correction) relaxed up to 6 Å on each side of the interface, and the same atoms of each slab alone, for up to three pairs of endings. The values are those of the pair with the highest work of separation less what its two cuts cost in the potential.", "check_against_measurements": {"summary": "The works were compared with published values for 30 pairs. The 6 pairs of solid elements, whose values rest on estimated surface energies, were 0.27 J/m² off (root mean square), but the 24 of a metal on a carbide, nitride or boride, mostly measured as liquid drops and then raised by 28% (the median by which the solid metals' calculated surface energies exceed their liquids' measured surface tensions), were 1.3 J/m² too high on average, and their differences hardly beat predicting none (1.15 against 1.26 J/m²). The work functions of 41 faces, nearly all of elements, were 0.31 eV off, and 0.11 eV too low on average. Works between other compounds, and the distance, are unchecked. About a fifth of the library was added after this comparison: most of its magnets, ordered alloys and semimetals, every crystal of over 24 atoms, and those with Pr, Nd or a noble gas.", "properties": {"work of separation": {"bar": "missed, with an error in a change of 1.18 J/m², against a bar of 0.45 and 1.44 for predicting no change", "least_change_taken_as_resolved": "1.45 J/m²"}, "contact potential": {"bar": "missed, with an error in a change of 0.41 eV, against a bar of 0.30 and 0.82 for predicting no change", "least_change_taken_as_resolved": "0.45 eV"}}}, "warnings": ["Nothing tests whether the two crystals would react, or whether this interface could be grown. Other faces, endings or oxygen contents can give very different values."], "caution": "Some of these results are doubtful; see the notes after them.", "substrate": {"formula": "ZrNi3", "space_group": "P6_3/mmc", "lattice_lengths_A": [5.248, 5.248, 4.263], "face": "(0001)", "cells_in_the_ending": 1, "outer_planes_before_relaxing": "ZrNi₃, ZrNi₃ at 2.1 Å", "bare_work_function_eV": 4.7}, "film": {"formula": "Bi", "space_group": "R-3m", "lattice_lengths_A": [4.524, 4.524, 12.052], "face": "(0001)", "cells_in_the_ending": 1, "outer_planes_before_relaxing": "Bi, Bi at 1.6 Å", "bare_work_function_eV": 4.12}, "fit": "4 cells of Bi(0001) on 3 of ZrNi₃(0001), with [11-20] along [1-100], in 71.6 Å² and 96 atoms; the film is strained by +0.5% and +0.5% in the plane and −0.4% along its normal", "values": {"work_of_separation_J_per_m2": 1.77, "shortest_distance_across_A": 2.56, "contact_potential_eV": -0.58}, "standard_errors": {}, "definitions": {"work_of_separation_J_per_m2": "The energy to part the interface into two relaxed slabs, with the film still strained.", "shortest_distance_across_A": "The shortest distance between an atom of the substrate and one of the film.", "contact_potential_eV": "The film's work function less the substrate's, on the bare faces that join."}, "search": ["the learned potential PET-MAD, with D3's dispersion, relaxed 32 placings, and has a work of separation of 1.89 J/m² for this one", "ZrNi₃ ends, before relaxing and in one cell of its face, in ZrNi₃, ZrNi₃ at 2.1 Å", "Bi ends, before relaxing and in one cell of its face, in Bi, Bi at 1.6 Å"], "other_endings": [], "bonding": "shortest distance across 2.56 Å (Bi–Ni, the film's atom first); contacts within 1.17 times their covalent radii and 0.7 Å of both atoms' shortest: Bi–Ni 16.8 per nm² at 2.56–2.86 Å, Bi–Zr 4.2 per nm² at 3.29–3.47 Å", "structure": {"cell_A": [[0.0, 9.09, 0.0], [-7.872, -4.545, 0.0], [0.0, 0.0, 36.0]], "symbols": "Zr Ni Ni Ni Zr Ni Ni Ni Zr Ni Ni Ni Zr Ni Ni Ni Zr Ni Ni Ni Zr Ni Ni Ni Zr Ni Ni Ni Zr Ni Ni Ni Zr Ni Ni Ni Zr Ni Ni Ni Zr Ni Ni Ni Zr Ni Ni Ni Zr Ni Ni Ni Zr Ni Ni Ni Zr Ni Ni Ni Zr Ni Ni Ni Zr Ni Ni Ni Zr Ni Ni Ni Bi Bi Bi Bi Bi Bi Bi Bi Bi Bi Bi Bi Bi Bi Bi Bi Bi Bi Bi Bi Bi Bi Bi Bi", "substrate_atoms": 72, "positions_from_the_learned_potential_A": [[-5.25, 3.03, 6.57], [-3.95, 0.75, 6.61], [-2.62, 3.05, 6.62], [-1.3, 0.75, 6.61], [-2.62, 1.52, 8.69], [-3.86, 3.83, 8.67], [-5.25, 1.43, 8.67], [-6.64, 3.83, 8.67], [-5.25, 3.03, 10.8], [-4.03, 0.7, 10.81], [-2.62, 3.14, 10.81], [-1.22, 0.7, 10.81], [-2.62, 1.51, 12.93], [-3.84, 3.84, 12.93], [-5.25, 1.4, 12.92], [-6.66, 3.85, 12.94], [-5.25, 3.03, 15.0], [-3.99, 0.72, 15.06], [-2.62, 3.1, 15.08], [-1.25, 0.72, 15.1], [-2.62, 1.51, 17.37], [-3.87, 3.83, 17.09], [-5.25, 1.44, 17.07], [-6.6, 3.81, 17.14], [-7.87, -1.51, 6.57], [-6.58, 5.29, 6.61], [-5.25, -1.49, 6.62], [-3.92, 5.3, 6.61], [-5.25, -3.03, 8.69], [-6.48, -0.71, 8.67], [-7.87, -3.12, 8.67], [-1.39, 3.83, 8.67], [-7.87, -1.52, 10.8], [-6.66, -3.84, 10.81], [-5.25, -1.4, 10.81], [-3.84, 5.25, 10.81], [-5.25, 6.06, 12.93], [-6.46, -0.7, 12.92], [-7.87, -3.14, 12.94], [-1.41, 3.85, 12.93], [-0.0, 3.04, 15.01], [-6.63, -3.83, 15.1], [-5.25, -1.44, 15.06], [-3.87, 5.27, 15.08], [-5.25, 6.05, 17.35], [-6.47, -0.71, 17.07], [-7.87, -3.07, 17.15], [-1.36, 3.82, 17.12], [-2.62, -1.51, 6.57], [-1.33, 5.29, 6.61], [-0.0, 7.6, 6.62], [-6.54, 0.75, 6.61], [-0.0, 6.06, 8.69], [-1.24, -0.71, 8.67], [-2.62, 5.97, 8.67], [-4.01, -0.71, 8.67], [-2.62, 7.58, 10.8], [-1.41, 5.25, 10.81], [-7.87, 3.14, 10.81], [-6.47, 0.7, 10.81], [-0.0, 6.07, 12.93], [-1.22, -0.7, 12.94], [-2.62, 5.95, 12.93], [-4.03, -0.7, 12.92], [-2.63, 7.57, 15.01], [-1.38, 5.26, 15.08], [-0.0, 7.66, 15.1], [-6.5, 0.72, 15.06], [-0.0, 6.07, 17.36], [-1.29, -0.74, 17.15], [-2.62, 5.98, 17.11], [-4.01, -0.71, 17.09], [-4.92, 3.8, 29.43], [-2.3, 3.8, 27.84], [-3.62, 1.51, 25.31], [-4.9, 3.79, 23.7], [-2.75, 1.33, 20.77], [-5.01, 2.9, 19.24], [-4.92, -0.75, 29.43], [-2.3, -0.75, 27.84], [-3.62, 6.06, 25.31], [-4.93, -0.78, 23.66], [-2.48, 4.44, 21.3], [-2.95, -1.67, 19.26], [-0.99, 6.07, 29.43], [-6.24, 1.53, 27.84], [-7.55, -0.76, 25.31], [-1.01, 6.04, 23.76], [-5.24, 5.89, 20.81], [-7.75, -1.21, 19.25], [-0.99, 1.52, 29.43], [-6.24, -3.02, 27.84], [-7.55, 3.78, 25.31], [-1.0, 1.5, 23.73], [-7.59, 1.61, 20.65], [-0.09, 0.03, 19.49]], "relaxed_positions_A": [[-5.25, 3.03, 6.57], [-3.95, 0.75, 6.61], [-2.62, 3.05, 6.62], [-1.3, 0.75, 6.61], [-2.62, 1.52, 8.69], [-3.86, 3.83, 8.67], [-5.25, 1.43, 8.67], [-6.64, 3.83, 8.67], [-5.25, 3.03, 10.8], [-4.03, 0.7, 10.81], [-2.62, 3.14, 10.81], [-1.22, 0.7, 10.81], [-2.62, 1.51, 12.93], [-3.84, 3.84, 12.93], [-5.25, 1.4, 12.92], [-6.65, 3.83, 12.93], [-5.25, 3.01, 15.0], [-4.0, 0.71, 15.06], [-2.62, 3.1, 15.08], [-1.24, 0.7, 15.09], [-2.62, 1.5, 17.33], [-3.88, 3.79, 17.1], [-5.27, 1.42, 17.07], [-6.6, 3.78, 17.16], [-7.87, -1.51, 6.57], [-6.58, 5.29, 6.61], [-5.25, -1.49, 6.62], [-3.92, 5.3, 6.61], [-5.25, -3.03, 8.69], [-6.48, -0.71, 8.67], [-7.87, -3.12, 8.67], [-1.39, 3.83, 8.67], [-7.87, -1.52, 10.8], [-6.66, -3.84, 10.81], [-5.25, -1.4, 10.81], [-3.84, 5.25, 10.81], [-5.25, 6.05, 12.93], [-6.46, -0.71, 12.93], [-7.87, -3.15, 12.94], [-1.4, 3.83, 12.93], [0.01, 3.01, 15.01], [-6.63, -3.85, 15.09], [-5.24, -1.46, 15.05], [-3.86, 5.25, 15.08], [-5.22, 6.03, 17.3], [-6.47, -0.76, 17.07], [-7.85, -3.11, 17.14], [-1.35, 3.79, 17.12], [-2.62, -1.51, 6.57], [-1.33, 5.29, 6.61], [-0.0, 7.6, 6.62], [-6.54, 0.75, 6.61], [-0.0, 6.06, 8.69], [-1.24, -0.71, 8.67], [-2.62, 5.97, 8.67], [-4.01, -0.71, 8.67], [-2.62, 7.58, 10.8], [-1.41, 5.25, 10.81], [-7.87, 3.14, 10.81], [-6.47, 0.7, 10.81], [-0.0, 6.06, 12.93], [-1.21, -0.71, 12.94], [-2.62, 5.94, 12.93], [-4.03, -0.71, 12.93], [-2.62, 7.56, 15.01], [-1.38, 5.25, 15.08], [-0.0, 7.64, 15.1], [-6.5, 0.7, 15.06], [-0.01, 6.02, 17.33], [-1.27, -0.74, 17.15], [-2.6, 5.98, 17.11], [-4.01, -0.71, 17.08], [-4.99, 4.2, 29.67], [-2.37, 4.2, 28.09], [-3.68, 1.92, 25.55], [-5.0, 4.17, 23.94], [-2.54, 1.5, 20.61], [-5.02, 2.83, 19.25], [-4.99, -0.34, 29.67], [-2.37, -0.34, 28.09], [-3.68, 6.46, 25.55], [-5.0, -0.37, 23.91], [-2.39, 4.38, 21.78], [-2.97, -1.61, 19.24], [-1.05, 6.47, 29.67], [-6.3, 1.93, 28.09], [-7.62, -0.36, 25.55], [-1.06, 6.46, 23.95], [-5.03, 5.65, 20.74], [-7.77, -1.37, 19.23], [-1.05, 1.93, 29.67], [-6.3, -2.61, 28.09], [-7.62, 4.19, 25.55], [-1.08, 1.91, 23.93], [-7.73, 1.34, 20.72], [-0.04, -0.18, 19.5]], "largest_force_eV_per_A": 0.051}, "notes_on_the_results": {"warnings": ["The interface has rearranged, moving an atom of Bi in Bi by 2.1 Å. The work includes that, and another search could end elsewhere."]}, "run_times": ["structure search with the learned potential PET-MAD and D3 (96 atoms): 204 s on 16 vCPUs (AMD EPYC).", "r²SCAN+rVV10 relaxation of a slab in our DFT code, 3 runs (24 to 96 atoms): 22 to 376 s each on 16 vCPUs (AMD EPYC, Intel Xeon).", "r²SCAN+rVV10 single point of a slab in our DFT code, 3 runs (24 to 96 atoms): 32 to 193 s each on 16 vCPUs (AMD EPYC, Intel Xeon)."]}